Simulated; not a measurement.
{"material": "WSSe (S–W–Se from the bottom) on WSSe (Se–W–S from the bottom), parallel", "series": ["WSSe (S–W–Se from the bottom) on WSSe (Se–W–S from the bottom), parallel: the biaxial strain changes", "WSSe (S–W–Se from the bottom) on WSSe (Se–W–S from the bottom), parallel: the vertical pressure changes", "One layer on WSSe (Se–W–S from the bottom), parallel, on a common lattice: the upper layer changes", "WSSe (S–W–Se from the bottom) on one layer, parallel, on a common lattice: the lower layer changes", "Bilayers of one compound, trigonal prismatic (H), in which one layer is the mirror image of the other: the compound changes"], "method": "Plane-wave PAW DFT in VASP, with static nuclei and a dipole correction, for a free-standing stack. It's relaxed in r²SCAN+rVV10 at 380 eV and 12×12 k-points, and again in each of rev-vdW-DF2, optB86b-vdW and LDA, on that method's own lattice. The lattice is the lone layer's. HSE06-D3(BJ) gives single points on the r²SCAN+rVV10 structures, at 350 eV and 9×9 k-points. Levels are generalised Kohn–Sham ones, on the mesh and the lines of symmetry, or for HSE06 on its mesh and at the main method's edges and valleys. Spin–orbit coupling is left out unless it's named, and starts with spin were tried in r²SCAN+rVV10. Each layer's type of structure is assumed, and it may never have been made in that form. The whole upper layer is shifted along the cell's long diagonal, and at each shift only its mean place in the plane is held. Each stacking keeps its symmetry, which in the hollows is threefold. Barriers and stresses are read from a Fourier series through those energies and slopes. Real bilayers switch by moving their walls, so the barrier gives no coercive field. The FFT grids are set by hand, so that compared runs share them, and VASP warns wherever one is under its accurate size.", "definitions": "In the eclipsed stacking the facing anions lie over each other, and the hollow ones are a third and two thirds of the cell's long diagonal from it. A stacking's letters are its planes' sites from the bottom, with capitals for the anions and a space between layers. Two layers are parallel if the sites run the same way from the first plane of each to its second. The binding energy is against the layers alone on the same lattice, per area of one interface, and a spacing is between the facing planes of atoms. The potential's step is the electrostatic potential in the vacuum above less that below, and so is positive where the dipole points up. An electron's vacuum level is that much higher below than above. The polarisation is the dipole per area, which is ε₀ times the step. The moved electrons are those that cross the middle of a gap as the layers are put together.", "known_errors": ["Against measurements, r²SCAN+rVV10's mean absolute error, as a share of their mean, is 16% for the steps of BN's and four dichalcogenides' parallel stacks of 2 to 6 layers (chiefly Wang et al., arXiv:2108.07659, and Cao et al., arXiv:2407.20303; 14 values, mostly too low; 18% in changes between like cases, with 13 of 16 the right way; mark met); 2.8% for a BN bilayer's steps up to 1.7 GPa (arXiv:2609.30491; 5 values, mostly too high; 13% in changes between like cases, with 10 of 10 the right way; mark met); 6% for the splittings at K between the layers of WSe₂ (2 values; 36% in changes between like cases, with 1 of 1 the right way; mark met); 7% for bilayers' shear modes (10 values, mostly too low; 29% in changes between like cases, with 4 of 4 the right way; mark met); 6% for their breathing modes (7 values, mostly too low; 48% in changes between like cases, with 5 of 5 the right way; mark met); 51% for a shear wall's width in WS₂ (Weston et al., arXiv:1911.12664, who don't define it; 1 value, too high; mark missed); 0.3% for hexagonal layers' lattice constants, against their bulk crystals' (11 values, mostly too high; 2.2% in changes between like cases, with 53 of 53 the right way; mark met); 1.6% for the distances between layers' middles, against their bulk crystals' (13 values, mostly too high; 3.4% in changes between like cases, with 67 of 67 the right way; mark met). The marks are our own, and were set beforehand.", "Barriers and binding energies weren't checked against measurements. In an early sample of these bilayers, the bridge's energy differs from the RPA's by 6% (40 cases, and 30% at worst) in r²SCAN+rVV10, and by 77% (40 cases, mostly above, and 124% at worst) in HSE06-D3(BJ). Neither the RPA nor HSE06-D3(BJ) has its own spacings, on which that energy depends steeply.", "The LDA has no long-range dispersion. Its binding energies in an early sample of bilayers differ from r²SCAN+rVV10's by 34% (144 cases, mostly below, and 50% at worst).", "In an early sample, Quantum ESPRESSO differs from VASP by 7% (47 cases, mostly below, and at worst −9.9 against +1.9 mV) in the step, and 11% (56 cases, mostly below, and 18% at worst) in the bridge's energy. Each such percentage is the sum of the differences' sizes over the sum of the values'. A later case can differ by more than the sample's worst.", "A Janus layer's own step differs between the codes through Quantum ESPRESSO's potentials, which were made for PBE. In one MoSSe layer its step is 11% under VASP's with PseudoDojo's and 5% over with SG15's, while harder potentials move VASP's by under 2%.", "Band edges and gaps weren't checked against measurements. These methods' gaps, HSE06's included, are usually under a free layer's quasiparticle gap."], "layers_from_the_bottom": [{"layer": "WSSe (Se–W–S from the bottom)", "structure": "trigonal prismatic (H)", "r²SCAN+rVV10": {"own_lattice_constant_A": 3.237, "strain_percent": 0.0, "size_of_its_own_step_V": 0.716}}, {"layer": "WSSe (S–W–Se from the bottom)", "structure": "trigonal prismatic (H)", "r²SCAN+rVV10": {"own_lattice_constant_A": 3.237, "strain_percent": 0.0, "size_of_its_own_step_V": 0.716}}], "symmetry": "The two hollow stackings are each other's mirror images, with the same energy and opposite dipoles. So only the first is listed, and the bridge and the eclipsed stacking have no vertical dipole.", "lattice_constant_A": {"r²SCAN+rVV10": 3.237, "rev-vdW-DF2": 3.234, "optB86b-vdW": 3.232, "LDA": 3.191}, "binding_energy_in_the_lower_hollow_meV_per_A2": {"r²SCAN+rVV10": 21.63, "LDA": 12.67}, "stackings": {"first hollow": {"sites": "AbA BcB", "spacing_A": {"r²SCAN+rVV10": 3.098, "rev-vdW-DF2": 3.009, "optB86b-vdW": 3.03, "LDA": 2.89}, "potential's_step_mV": {"r²SCAN+rVV10": -63.3, "rev-vdW-DF2": -72.9, "optB86b-vdW": -68.4, "LDA": -95.7, "HSE06-D3(BJ)": -57.0}, "upward_force_left_on_the_upper_layer_eV_per_A_per_cell": {"HSE06-D3(BJ)": -0.142}, "electrons_moved_up_1e12_per_cm2": {"r²SCAN+rVV10": [1.98]}, "rise_of_the_mean_potential_at_the_atoms_between_the_layers_mV": {"r²SCAN+rVV10": -62.7, "rev-vdW-DF2": -72.1, "rev-vdW-DF2 with spin–orbit coupling": -71.7, "optB86b-vdW": -67.5, "LDA": -94.2, "HSE06": -56.7}, "shear_mode_of_rigid_layers_per_cm": {"r²SCAN+rVV10": 15.6, "rev-vdW-DF2": 16.6, "optB86b-vdW": 16.2, "LDA": 18.5}, "breathing_mode_of_rigid_layers_per_cm": {"r²SCAN+rVV10": 27.0, "rev-vdW-DF2": 28.0, "optB86b-vdW": 27.3, "LDA": 28.4}, "gap_eV": {"r²SCAN+rVV10": 1.255, "rev-vdW-DF2": 1.095, "rev-vdW-DF2 with spin–orbit coupling": 0.962, "optB86b-vdW": 1.128, "LDA": 0.979, "HSE06": 1.651}, "valence_and_conduction_edges_against_the_vacuum_above_eV": {"r²SCAN+rVV10": [-4.783, -3.528], "rev-vdW-DF2": [-4.779, -3.684], "rev-vdW-DF2 with spin–orbit coupling": [-4.764, -3.802], "optB86b-vdW": [-4.749, -3.621], "LDA": [-4.715, -3.736], "HSE06": [-4.971, -3.32]}, "their_places": {"r²SCAN+rVV10": ["Γ, with 47% and 53% on the layers from the bottom", "K, with 100% and 0% on the layers from the bottom"], "rev-vdW-DF2 with spin–orbit coupling": ["Γ, with 47% and 53% on the layers from the bottom", "0.55 of the way from Γ to K, with 65% and 35% on the layers from the bottom"], "HSE06": ["Γ, with 48% and 52% on the layers from the bottom", "K, with 100% and 0% on the layers from the bottom"]}, "splitting_of_the_top_two_filled_levels_at_K_meV": {"r²SCAN+rVV10": 67.0, "rev-vdW-DF2": 78.0, "rev-vdW-DF2 with spin–orbit coupling": 78.0, "optB86b-vdW": 73.0, "LDA": 103.0, "HSE06": 61.0}}, "bridge": {"sites": "midway between the hollows", "energy_over_the_first_hollow_meV_per_cell": {"r²SCAN+rVV10": 15.25, "LDA": 19.24, "HSE06-D3(BJ)": 26.43}, "spacing_A": {"r²SCAN+rVV10": 3.199, "LDA": 3.033}, "upward_force_left_on_the_upper_layer_eV_per_A_per_cell": {"HSE06-D3(BJ)": -0.131}}, "eclipsed": {"sites": "AbA AbA", "energy_over_the_first_hollow_meV_per_cell": {"r²SCAN+rVV10": 71.72, "optB86b-vdW": 72.37, "LDA": 70.51, "HSE06-D3(BJ)": 132.69}, "spacing_A": {"r²SCAN+rVV10": 3.718, "rev-vdW-DF2": 3.634, "optB86b-vdW": 3.641, "LDA": 3.652}, "upward_force_left_on_the_upper_layer_eV_per_A_per_cell": {"HSE06-D3(BJ)": -0.11}}}, "sliding_between_the_hollows": {"change_in_the_step_from_the_first_to_the_second_mV": {"r²SCAN+rVV10": 126.5, "rev-vdW-DF2": 145.8, "optB86b-vdW": 136.9, "LDA": 191.3, "HSE06-D3(BJ)": 113.9}, "half_the_change_in_polarisation_pC_per_m": {"r²SCAN+rVV10": 0.56, "rev-vdW-DF2": 0.645, "optB86b-vdW": 0.606, "LDA": 0.847, "HSE06-D3(BJ)": 0.504}, "methods_agree_on_that_change's_sign": "yes", "barrier_from_the_lower_hollow_meV_per_cell": {"r²SCAN+rVV10": 15.25, "LDA": 19.24}, "barrier_from_the_lower_hollow_meV_per_A2": {"r²SCAN+rVV10": 1.68, "LDA": 2.182}, "largest_shear_stress_out_of_the_lower_hollow_MPa": {"r²SCAN+rVV10": 455.0, "optB86b-vdW": 480.0, "LDA": 608.0}}, "lone_wall_between_opposite_domains": {"model": "These are worked out from each method's sliding curve and the layer's stiffness, by the continuum Frenkel–Kontorova model of two flat sheets that share the strain, and not from a cell with a wall in it. A shear wall runs along the slip, and a tensile one across it. The width is the slip over its steepest gradient.", "layer's_C11_and_C12_N_per_m": {"r²SCAN+rVV10": [145.4, 30.0], "rev-vdW-DF2": [137.3, 26.4], "optB86b-vdW": [138.3, 26.7], "LDA": [145.8, 27.4]}, "shear_wall's_energy_eV_per_nm": {"r²SCAN+rVV10": 0.97, "rev-vdW-DF2": 1.002, "optB86b-vdW": 0.98, "LDA": 1.117}, "shear_wall's_width_nm": {"r²SCAN+rVV10": 4.32, "rev-vdW-DF2": 4.03, "optB86b-vdW": 4.14, "LDA": 3.79}, "tensile_wall's_energy_eV_per_nm": {"r²SCAN+rVV10": 1.54, "rev-vdW-DF2": 1.577, "optB86b-vdW": 1.543, "LDA": 1.753}, "tensile_wall's_width_nm": {"r²SCAN+rVV10": 6.87, "rev-vdW-DF2": 6.34, "optB86b-vdW": 6.52, "LDA": 5.95}}, "r²SCAN+rVV10_along_the_long_diagonal": {"shift_from_the_eclipsed_stacking_A": [0.0, 0.934, 1.869, 2.336, 2.803], "energy_meV_per_cell": [71.72, 45.51, 0.0, 8.68, 15.25], "spacing_A": [3.718, 3.451, 3.098, 3.149, 3.199], "potential's_step_mV": [0.0, -10.6, -63.3, -41.4, 0.0]}, "r²SCAN+rVV10_structure_in_the_first_hollow": {"cell_A": [[2.803, -1.6183, 0.0], [2.803, 1.6183, 0.0], [0.0, 0.0, 24.0]], "fractional_positions": {"Se": "0.0000 0.0000 0.3008; 0.3333 0.3333 0.6992", "W": "0.3333 0.3333 0.3716; 0.6667 0.6667 0.6284", "S": "0.0000 0.0000 0.4355; 0.3333 0.3333 0.5646"}}, "run_times": ["r²SCAN+rVV10 relaxation in VASP, 7 runs (3 to 6 atoms): 49 to 323 s each on 8 vCPUs (AMD EPYC, Intel Xeon).", "r²SCAN+rVV10 relaxation in VASP, 4 runs (6 atoms): 154 to 457 s each on 16 vCPUs (AMD EPYC).", "r²SCAN+rVV10 single point and bands in VASP (6 atoms): 91 s on 16 vCPUs (AMD EPYC).", "r²SCAN+rVV10 single points in VASP (6 atoms): 547 s on 8 vCPUs (AMD EPYC).", "rev-vdW-DF2 relaxation in VASP, 9 runs (3 to 6 atoms): 37 to 227 s each on 8 vCPUs (AMD EPYC).", "rev-vdW-DF2 single point and bands in VASP (6 atoms): 162 s on 8 vCPUs (AMD EPYC).", "rev-vdW-DF2 single point and bands with spin–orbit coupling in VASP (6 atoms): 268 s on 16 vCPUs (AMD EPYC).", "rev-vdW-DF2 single points in VASP (6 atoms): 331 s on 8 vCPUs (AMD EPYC).", "optB86b-vdW relaxation in VASP, 9 runs (3 to 6 atoms): 33 to 354 s each on 8 vCPUs (AMD EPYC, Intel Xeon).", "optB86b-vdW single point and bands in VASP (6 atoms): 103 s on 8 vCPUs (AMD EPYC).", "optB86b-vdW single points in VASP (6 atoms): 188 s on 8 vCPUs (AMD EPYC).", "LDA relaxation in VASP, 9 runs (3 to 6 atoms): 24 to 273 s each on 8 vCPUs (AMD EPYC, Intel Xeon).", "LDA single point and bands in VASP (6 atoms): 102 s on 8 vCPUs (AMD EPYC).", "LDA single points in VASP (6 atoms): 205 s on 8 vCPUs (AMD EPYC).", "HSE06-D3(BJ) single point in VASP, 3 runs (6 atoms): 456 to 905 s each on 32 vCPUs (AMD EPYC, Intel Xeon).", "r²SCAN+rVV10 single points with spin in VASP (6 atoms): 578 s on 8 vCPUs (AMD EPYC).", "r²SCAN+rVV10 single points of the layers, together and alone, in VASP (6 atoms): 223 s on 8 vCPUs (AMD EPYC)."]}